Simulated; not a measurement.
{"formula": "C2H6Ag2N12", "space_group": "C2/c", "property": "one free layer's structure and bands, and the energy to peel it off the crystal", "method": {"name": "r²SCAN+rVV10, with HSE06 for the gap that is marked so", "program": "dft", "known_error": "In our tests its exfoliation energies lay within the wide scatter of measurements for three crystals and 35% under the one measurement for a fourth, the gaps of 11 monolayers were on average a fifth narrower than tunnelling spectra give on a substrate (which itself narrows them), and the ionisation energies of three dichalcogenides were within 0.15 eV of the usual values on a substrate, so that with the narrow gaps their affinities came out 0.4 to 0.6 eV too large, while wide-gap BN's ionisation energy was 1.5 eV too small. Those tests were all without HSE06."}, "notes": ["The layers touch through hydrogen atoms and may be held by hydrogen bonds, which hold none of the crystals in our tests.", "X lies along the layer's a, and Y along its b.", "The layer's values leave out spin–orbit coupling.", "The shortest contact between the crystal's layers is N–H.", "The layer was relaxed with about 14 Å of vacuum between its images, keeping its symmetry, and wasn't tested for distortions or unstable vibrations. Its cell is converged to about 0.3% by its stress, with any steps made between relaxations in fixed cells.", "The space group and the ground state are the bulk crystal's, as are the sizes of the errors in the later notes, though their warnings about the method hold for the layer too."], "caution": "Some of these results are doubtful; see the notes after them.", "structure": {"free_layer": {"layer_group_in_its_standard_setting": "p2_1/b11", "cell": {"a": 3.477, "b": 13.88, "gamma": 90.0}, "columns": ["element", "x", "y", "height_Å"], "atoms": [["Ag", 0.715, 0.654, -1.513], ["Ag", 0.785, 0.154, -1.513], ["Ag", 0.215, 0.846, 1.513], ["Ag", 0.285, 0.346, 1.513], ["C", 0.1579, 0.9298, -1.318], ["C", 0.3421, 0.4298, -1.318], ["C", 0.6579, 0.5702, 1.318], ["C", 0.8421, 0.0702, 1.318], ["N", 0.5249, 0.1192, -3.539], ["N", 0.9751, 0.6192, -3.539], ["N", 0.1991, 0.3386, -2.932], ["N", 0.3009, 0.8386, -2.932], ["N", 0.158, 0.9246, -2.657], ["N", 0.342, 0.4246, -2.657], ["N", 0.108, 0.2946, -1.792], ["N", 0.392, 0.7946, -1.792], ["N", 0.1932, 0.3504, -0.759], ["N", 0.3068, 0.8504, -0.759], ["N", 0.0289, 0.0085, -0.621], ["N", 0.4711, 0.5085, -0.621], ["N", 0.5289, 0.4915, 0.621], ["N", 0.9711, 0.9915, 0.621], ["N", 0.6932, 0.1496, 0.759], ["N", 0.8068, 0.6496, 0.759], ["N", 0.608, 0.2054, 1.792], ["N", 0.892, 0.7054, 1.792], ["N", 0.658, 0.5754, 2.657], ["N", 0.842, 0.0754, 2.657], ["N", 0.6991, 0.1614, 2.932], ["N", 0.8009, 0.6614, 2.932], ["N", 0.0249, 0.3808, 3.539], ["N", 0.4751, 0.8808, 3.539], ["H", 0.7214, 0.1047, -4.26], ["H", 0.7786, 0.6047, -4.26], ["H", 0.1297, 0.6778, -3.824], ["H", 0.3703, 0.1778, -3.824], ["H", 0.148, 0.56, -3.457], ["H", 0.352, 0.06, -3.457], ["H", 0.648, 0.94, 3.457], ["H", 0.852, 0.44, 3.457], ["H", 0.6297, 0.8222, 3.824], ["H", 0.8703, 0.3222, 3.824], ["H", 0.2214, 0.3953, 4.26], ["H", 0.2786, 0.8952, 4.26]], "relaxed_in": "r²SCAN+rVV10"}, "bulk_crystal": {"cell": {"a": 18.107, "b": 3.418, "c": 14.338, "beta": 91.15}, "sites": [["Ag", "8f", 0.1671, 0.0783, 0.3429], ["C", "8f", 0.1783, 0.4224, 0.5662], ["N", "8f", 0.0555, 0.1443, 0.8781], ["N", "8f", 0.0904, 0.4069, 0.1516], ["N", "8f", 0.1047, 0.4598, 0.567], ["N", "8f", 0.1534, 0.3577, 0.1991], ["N", "8f", 0.2097, 0.4609, 0.1471], ["N", "8f", 0.2166, 0.3003, 0.4899], ["H", "8f", 0.0139, 0.0561, 0.3804], ["H", "8f", 0.0376, 0.3469, 0.831], ["H", "8f", 0.0581, 0.28, 0.9414]], "relaxed_in": "r²SCAN+rVV10", "starting_structure": "a measured one from the Crystallography Open Database"}}, "values": {"exfoliation_energy_meV_per_Å2": 26.0, "exfoliation_energy_meV_per_atom": 29, "layer_band_gap_eV": 1.01, "layer_gap_is_direct": false, "layer_least_direct_gap_eV": 1.16, "layer_valence_top_at": "Γ", "layer_conduction_bottom_at": "a point 0.9 of the way from Γ to X", "layer_band_gap_hse06_eV": 1.98, "layer_ionisation_energy_eV": 4.76, "layer_electron_affinity_eV": 3.75, "layer_magnetic_order": "none", "layer_thickness_between_outermost_nuclei_Å": 8.52, "layer_strain_when_freed_percent": {"least": -3.2, "greatest": 1.7}, "layer_spacing_in_the_crystal_Å": 9.05, "shortest_contact_between_layers_Å": 2.28}, "ground_state": {"method": "r²SCAN+rVV10", "program": "dft", "energy_above_hull_meV_per_atom": 296, "magnetic_order": "none"}, "notes_on_the_results": {"notes": ["Where the edges lie is less sure than the gap, since other valleys may come close.", "In HSE06, by the DFT code, at the same positions and without spin–orbit coupling, the layer's gap is 1.98 eV, indirect by 0.22 eV. The crystal's gap in HSE06 is 1.71 eV.", "The remaining notes are on the crystal's structure and ground state.", "At its size, the gap in r²SCAN+rVV10 is typically 20 to 40% too narrow, by our tests, and can be under half the real one."]}, "run_times": {"this_property": ["r²SCAN+rVV10 single point, 12 runs (44 atoms): from 13 s (14 k-points, cell with vacuum) to 36 s (108 k-points) on 16 vCPUs, summing to 4.6 min.", "r²SCAN+rVV10 relaxation in a fixed cell, 9 runs (44 atoms): from 24 s (27 k-points, cell with vacuum, 10 steps) to 67 s (108 k-points, 13 steps) on 16 vCPUs (AMD EPYC), summing to 6.5 min.", "r²SCAN+rVV10 single point with band energies, 2 runs (44 atoms, 14 k-points, cell with vacuum): 20 s (bands at 19 k-points) and 28 s (bands at 51 k-points) on 16 vCPUs (AMD EPYC).", "HSE06 single point with band energies, 2 runs (44 atoms): 39 s (40 k-points, bands at 1 k-point) and 43 s (6 k-points, bands at 2 k-points, cell with vacuum) on 32 vCPUs.", "Together these used 3.9 vCPU-hours."]}}